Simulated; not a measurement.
{"formula": "Sc6NiTe2", "space_group": "P-62m", "property": "relaxed structure and formation energy", "method": {"name": "r²SCAN", "program": "dft", "known_error": "On compounds other than oxides and halides in our tests, it missed measured formation enthalpies by 0.06 eV per atom and volumes by 1.6% on average. Its competing phases and elements may have used any of our builds. Put on one zero, their energies agreed within 0.13 meV per atom in nine of ten, but about one magnetic run in fifty ended in another state."}, "notes": ["A learned potential took the relaxation's first steps, and DFT finished it. No distortion of lower symmetry was looked for, except any that an order of spins or orbitals brings, so the crystal may be unstable against one.", "The values with spin–orbit coupling rest on a further run, with no atom moved and the spins started along c. All the others leave it out.", "The hull is built from a list of measured and predicted phases of these elements, in the same method. Most of those were relaxed by a learned potential and then loosely by DFT, which in a few left the potential's cell as it was.", "In our tests the cohesive energies of 22 transition metals missed by 0.4 eV per atom on average, and a compound carries its elements' errors in proportion.", "The states at the Fermi level are averaged over about 0.1 eV.", "A label such as Sc1 counts that element's sites, in the structure's order.", "The formation energy is relative to hcp Sc (ferromagnetic in r²SCAN, unlike the real metal; the moments lower that metal by about 40 meV per Sc atom), ferromagnetic fcc Ni and trigonal Te.", "Our list of phases has no other structure of this formula, so none was compared."], "caution": "Some of these results are doubtful; see the notes after them.", "structure": {"cell": {"a": 7.75, "c": 3.747}, "sites": [["Sc", "3f", 0.3918, 0, 0], ["Sc", "3g", 0.7632, 0, 0.5], ["Ni", "1a", 0, 0, 0], ["Te", "2d", "1/3", "2/3", 0.5]], "relaxed_in": "r²SCAN", "before_relaxation": {"source": "a calculated one from the Materials Project", "space_group": "P-62m", "cell": {"a": 7.757, "c": 3.76}, "sites": [["Sc", "3f", 0.3917, 0, 0], ["Sc", "3g", 0.7634, 0, 0.5], ["Ni", "1a", 0, 0, 0], ["Te", "2d", "1/3", "2/3", 0.5]]}}, "values": {"formation_energy_eV_per_atom": -0.743, "energy_above_hull_meV_per_atom": 0, "cohesive_energy_eV_per_atom": 4.45, "band_gap_eV": 0.0, "states_at_fermi_level_per_eV_per_atom": 1.08, "unenhanced_sommerfeld_coefficient_mJ_per_K2_per_mol_of_atoms": 2.55, "density_g_per_cm3": 4.97, "volume_Å3_per_atom": 21.66, "magnetic_order": "ferromagnetic", "kind_of_order_is_decided_in_this_method": false, "net_moment_μB_per_formula_unit": 0.68, "formation_energy_with_spin_orbit_eV_per_atom": -0.738, "band_gap_with_spin_orbit_eV": 0.0, "dimensions_of_bonding": 3, "is_polar": false, "nearest_neighbours_Å": {"Sc–Ni": 2.62, "Sc–Te": 3.03}, "neighbours": {"Sc1": "4 Te at 3.04 Å, 1 Ni at 3.04 Å and 6 Sc (4 at 3.24 and 2 at 3.43 Å)", "Sc2": "2 Ni at 2.62 Å (91° apart), 2 Te at 3.03 Å and 8 Sc (2 at 3.18, 4 at 3.24 and 2 at 3.43 Å)", "Ni": "9 Sc (6 at 2.62 and 3 at 3.04 Å)", "Te": "9 Sc (3 at 3.03 and 6 at 3.04 Å)"}, "shortest_distances_of_other_pairs_Å": {"Ni–Ni": 3.75}, "lowest_mixture_of_other_formulas": [{"formula": "Sc7Ni2Te2", "space_group": "Imm2", "share_of_atoms": 0.509, "formation_energy_eV_per_atom": -0.692, "structure_is_by_analogy": true}, {"formula": "Sc8Te3", "space_group": "C2/m", "share_of_atoms": 0.407, "formation_energy_eV_per_atom": -0.761, "structure_is_from": "the Materials Project"}, {"formula": "Sc5Ni2Te2", "space_group": "Pnma", "share_of_atoms": 0.083, "formation_energy_eV_per_atom": -0.843, "structure_is_from": "the Materials Project"}], "energy_above_that_mixture_meV_per_atom": -10}, "measured": ["The measured superconducting critical temperature is 2.7 K, by resistivity, magnetisation and heat capacity, on a polycrystal (Shinoda et al., arXiv:2304.01444, 2023).", "The measured Sommerfeld coefficient is 60 mJ/K² per mole of formula units, from 1.9 to 3 K, from the heat capacity, on a polycrystal (Shinoda et al., arXiv:2304.01444, 2023).", "Measured: Sommerfeld coefficient 6.67 mJ/(K² mol of atoms) (from 1.9 to 3 K, from the heat capacity, on a polycrystal)."], "notes_on_the_results": {"notes": ["Through its 4 Te, Sc1 shares edges with 8 Sc, and corners with 16 Sc (Sc–Te–Sc 65 to 142°). Through its 2 Te, Sc2 shares edges with 2 Sc, and corners with 12 Sc (Sc–Te–Sc 65 to 142°). That count leaves out Ni.", "The relaxed crystal is itself among the listed phases, one from the Materials Project, and the Materials Project or the COD lists a sample in its space group.", "The magnetic order is undecided, since the lowest states are too close to rank with confidence. DFT often gives a metal weak moments that the real one lacks, so this one's may not be real.", "Its states at the Fermi level have no value with spin–orbit coupling, since the ground state and the further runs with it and without it don't all have the same net moment, which may or may not be the coupling's doing."]}, "run_times": {"relaxation_and_ground_state": ["r²SCAN single point, 11 runs (9 atoms): from 10 s (54 k-points, spin-polarised) to 96 s (637 k-points, spin-polarised) on 4 vCPUs, summing to 6.6 min.", "r²SCAN relaxation (9 atoms, 250 k-points, spin-polarised, 6 steps): 37 s on 16 vCPUs (Intel Xeon).", "r²SCAN single point with band energies (9 atoms, 637 k-points, bands at 132 k-points, spin-polarised): 2.2 min on 4 vCPUs (Intel Xeon 6975P-C).", "r²SCAN single point with density of states (9 atoms, 128 k-points, 1,024-point k-mesh for the density of states, spin-polarised): 52 s on 4 vCPUs (Intel Xeon 6975P-C).", "r²SCAN+SOC single point with density of states (9 atoms, 128 k-points, 1,024-point k-mesh for the density of states): 3.5 min on 16 vCPUs (Intel Xeon).", "Together these used 1.8 vCPU-hours."]}}